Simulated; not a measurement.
{"material": "amorphous Sb₁₇Ge₁₅Te₄₇S₂₁", "nominal_atomic_percent": {"Ge": 15.0, "S": 21.0, "Sb": 17.0, "Te": 47.0}, "how_its_cells_were_made": "A learned potential (a NEP) cooled 6 melts of about 100 atoms (starting temperature 1200 K) at 0.7 K/ps, under 0.3 GPa, and another, PET-MAD, annealed them. VASP, in r²SCAN+rVV10 without spin, then relaxed each glass's atoms and volume at 0 K. The melts were cooled under a load, which was chosen to bring six trial glasses near their measured densities. So fast a quench leaves more disorder than a real glass has, and the composition may really crystallise or unmix.", "cell": "Number 4 of 6. One cell's values scatter about the glass's.", "atoms_in_the_cell": {"Ge": 15, "S": 21, "Sb": 18, "Te": 48}, "structure": {"method": "A learned potential's quench, last relaxed in r²SCAN+rVV10 by our DFT code.", "cubic_cell_side_angstrom": 15.023, "positions_angstrom": {"Ge": [[3.43, 11.96, 13.37], [3.29, 7.32, 3.94], [1.16, 7.77, 1.23], [0.95, 11.31, 0.78], [6.2, 10.81, 14.93], [5.55, 4.18, 4.74], [10.29, 13.59, 0.98], [14.29, 5.65, 13.71], [8.91, 4.59, 4.04], [1.55, 10.57, 3.91], [0.59, 2.56, 11.23], [4.78, 11.13, 10.12], [10.43, 1.7, 2.81], [6.73, 12.89, 1.13], [7.72, 6.09, 11.11]], "S": [[5.06, 13.46, 13.28], [0.61, 8.66, 8.6], [0.25, 8.93, 2.95], [4.09, 10.19, 14.54], [2.43, 11.93, 2.44], [13.89, 12.19, 1.38], [1.58, 12.89, 14.24], [3.22, 9.38, 4.9], [8.17, 14.05, 14.84], [6.84, 9.02, 1.09], [8.39, 0.9, 3.22], [10.89, 3.55, 4.04], [5.35, 9.02, 10.56], [3.31, 7.31, 1.7], [10.31, 4.09, 8.47], [5.26, 1.92, 13.54], [11.9, 1.56, 6.8], [2.87, 11.47, 11.27], [7.56, 3.56, 5.5], [10.3, 0.9, 9.87], [7.42, 10.71, 13.06]], "Sb": [[13.8, 9.76, 9.89], [11.87, 6.96, 3.64], [12.66, 14.32, 6.36], [11.0, 6.48, 8.15], [5.45, 8.22, 8.22], [1.5, 0.21, 3.68], [12.9, 9.96, 1.28], [2.03, 14.04, 7.32], [9.56, 1.03, 7.44], [3.66, 0.23, 14.35], [3.76, 3.92, 13.79], [6.13, 11.82, 6.47], [8.31, 8.45, 13.66], [11.78, 3.47, 10.34], [7.51, 1.35, 0.95], [9.08, 9.49, 2.4], [8.41, 1.4, 11.43], [14.39, 8.64, 6.48]], "Te": [[2.65, 5.33, 7.26], [1.43, 0.12, 11.67], [5.45, 3.57, 2.18], [1.44, 6.59, 12.7], [2.39, 2.85, 2.91], [4.02, 14.62, 5.43], [2.8, 3.93, 11.08], [14.52, 5.76, 1.32], [1.28, 6.04, 5.01], [12.13, 6.88, 12.87], [8.95, 4.03, 12.31], [6.63, 14.6, 8.42], [9.92, 13.39, 6.69], [10.44, 7.05, 1.18], [14.17, 1.82, 2.71], [1.55, 2.67, 0.2], [11.84, 14.52, 14.03], [3.69, 11.13, 7.76], [0.15, 11.66, 5.7], [10.38, 10.86, 0.2], [12.05, 9.78, 7.7], [13.07, 6.17, 10.33], [0.85, 9.07, 14.02], [9.31, 8.14, 10.95], [12.82, 12.05, 13.03], [12.84, 13.98, 9.6], [10.46, 2.13, 0.27], [7.85, 5.09, 1.72], [0.41, 1.11, 6.1], [6.16, 6.69, 13.13], [6.96, 12.66, 10.33], [12.27, 14.9, 3.3], [3.24, 0.32, 9.62], [0.03, 12.31, 9.57], [13.89, 3.09, 13.14], [5.68, 6.8, 4.81], [6.72, 5.7, 8.78], [8.0, 12.24, 3.34], [14.21, 2.44, 9.05], [13.3, 5.84, 6.72], [11.23, 11.97, 10.79], [6.37, 2.08, 9.68], [11.88, 9.84, 3.96], [7.74, 9.66, 7.4], [9.47, 6.88, 5.19], [3.77, 2.96, 6.26], [5.11, 14.74, 1.95], [5.63, 10.7, 3.92]]}}, "density": {"method": "The volume that VASP's r²SCAN+rVV10 gave after the learned potential's quench.", "known_error": "It was about 4% under the measured density in 32 chalcogenide glasses and films.", "g_per_cm3": 4.94}, "thermal_conductivity": {"method": "Calculated by the harmonic theory of Allen and Feldman, in r²SCAN+rVV10 without spin, by our plane-wave PAW DFT code. That relaxed the cell's atoms again at its volume, to 0.003 eV/Å, and found its force constants by perturbation theory, at 300 eV and Γ. They were interpolated to 4×4×4 wavevectors, with the long-ranged forces of the Born charges. A mode's diffusivity sums its couplings to the others by the heat flux, and we gave that sum's delta function a Gaussian's standard deviation of 0.34 meV, which is four spacings of the lower half of the modes. The modes have Bose–Einstein statistics, and the structure is frozen at every temperature. Anharmonicity, the long free paths of sound waves, any electrons' heat and a film's interfaces are left out.", "known_error": "It usually reads low, and it failed its check on changes. For about 35 chalcogenide glasses and films at room temperature, it gave a median of about 0.75 of the measured value, and 0.6 to 1.15 for eight in ten. Most bulk selenides read about 0.7, as did Ge₂Sb₂Te₅, the best-measured film, while one laboratory's films and two Te-rich glasses mostly read high. It followed the changes among bulk Ge–Ga–Se glasses, but among like tellurides it did worse than assuming none. Other temperatures are unchecked, and many such glasses soften or crystallise below 600 K.", "at_300_k_w_per_m_k": 0.133, "along_x_y_and_z_at_300_k_w_per_m_k": [0.135, 0.141, 0.122], "by_temperature_w_per_m_k": {"100 K": 0.123, "150 K": 0.129, "200 K": 0.131, "250 K": 0.132, "300 K": 0.133, "400 K": 0.134, "500 K": 0.134, "600 K": 0.134}}, "dielectric_response": {"method": "Perturbation theory in r²SCAN+rVV10 by our DFT code, on one shifted k-point, with the ions' part from the harmonic modes at Γ. One soft mode can dominate that part in a cell.", "known_error": "These weren't checked against measurements, and defect levels in a quenched cell's gap can inflate them. In 99 chalcogenide cells the electronic constant was a median 6% above that of a method in VASP, and the static one 9%. In this cell, the program warned that the k-points may be too few for this response.", "electronic_dielectric_constant": 12.1, "static_dielectric_constant": 28.1, "mean_born_charges_e": {"Ge": 2.44, "S": -2.21, "Sb": 3.39, "Te": -1.06}}, "run_times": ["r²SCAN+rVV10 relaxation, perturbation theory with a field and Allen–Feldman sums in our DFT code (102 atoms): 2,426 s on 16 vCPUs (AMD EPYC)."]}